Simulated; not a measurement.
{"material": "HfB₂ on GaSb(110)", "family": "semiconductors under one contact", "design": {"semiconductor": "GaSb", "face": "(110)", "contact": "HfB2"}, "name": "HfB₂ on GaSb(110)", "semiconductor": "GaSb", "semiconductor_face": "(110)", "contact": "HfB2", "contact_structure": "AlB₂ type", "contact_space_group": "P6/mmm", "spin": "none, so any magnetic order is left out", "terminating_element": null, "segregated_element": null, "method": "Periodic cells of alternating semiconductor and contact, each with two interfaces and its own orientation of the contact, which takes the strain. The learned potential PET-MAD chose each cell's endings and arrangement. Our DFT code then relaxed all but the semiconductor's middle in r²SCAN (PAW, 480 eV). A barrier joins r²SCAN's Fermi level to the bulk's HSE06 band edges through the electrostatic potential in that middle, with spin–orbit coupling in the valence edge. It and the interface energy are means of the cell's two interfaces. The interface energy is against the bulk semiconductor and the strained contact, whose strain energy is the learned potential's, at the chemical potentials given, which are in the middle of any range that is left free, and against the pure element for any added atoms. That with no reservoir has each cell at the potentials that favour it least, of those that the two crystals allow. A relaxation has settled once its forces are under 0.12 eV/Å and the next step promises under 0.03 eV, or once they are under 0.35 eV/Å and two steps have gained under 0.03 eV.", "check_against_measurements": {"summary": "The calculated electron barriers were compared with 84 published values, for cleanly laid metals and a few silicides on 16 semiconductors, and their difference between two semiconductors under one contact was 0.42 eV off (root mean square), or 0.38 eV without two partly finished cases. Diamond, SiC, GaN and ZnO were then set aside, as their barriers had been 0.6 to 1.2 eV off in separate checks of changing the contact, and on the other eleven it was 0.30 eV off, against 0.58 eV for predicting none, with barriers that were 0.16 eV too low on average, and nearly 0.4 eV on ZnS, ZnTe and CdTe. The difference between two contacts on one III–V crystal was worse than predicting none, and so was that between two nitrides or other such compounds on Si or Ge. On Ge, counting a later comparison, six of the seven contacts that were calculated under 0.35 eV measure 0.49 to 0.60. The ordered alloys, InAs, GaSb, AlSb, AlP, BP, BAs, BeTe, CdSe, the polar faces of CdS, compound contacts on any of these but Si and Ge, hole barriers, interface energies and the effect of changing the face are unchecked.", "properties": {"electron barrier": {"bar": "missed, with an error in a change of 0.42 eV, against a bar of 0.40 and 1.50 for predicting no change, once two partly finished cases are counted", "least_change_taken_as_resolved": "0.45 eV"}}, "failed": {"a barrier's change between two contacts on one III–V crystal": "an error in a change of 0.22 eV, against a bar of 0.40 and 0.17 for predicting no change", "a barrier's change between two nitrides or other such compounds on Si or Ge": "an error in a change of 0.36 eV, against a bar of 0.40 and 0.26 for predicting no change"}}, "notes": ["with one cell, the barrier is that of the arrangement found, and another search could give a different one", "every interface is clean and at 0 K; the search lets the outer 3 to 4 Å of each crystal mix, which for a reactive metal can take up most or all of the contact, as that may be only 11 Å thick", "the search is short and can miss the lowest arrangement, and the barriers have no image lowering or band bending", "the k-mesh is shifted to leave out the zone's centre, so states at a band's very edge aren't sampled; a negative barrier means that the Fermi level lies in the band, and its size is rough", "VASP supplied the band edges' small steps from the k-mesh to the true extrema, and the spin–orbit shift"], "electron_barrier_eV": 0.38, "hole_barrier_eV": 0.15, "hse06_band_gap_eV": 0.54, "interface_energy_J_per_m2": 2.05, "interface_energy_with_no_reservoir_J_per_m2": 3.26, "values_are": "means over the cells", "cells_without_a_result": 0, "barrier_standard_error_eV": 0.14, "barrier_standard_error_is": "from the 0.14 eV by which such a contact's cells usually scatter", "chemical_potentials_against_the_elements_eV": {"Ga": -0.23, "Sb": -0.23, "Hf": -1.6, "B": -0.8}, "cells": [{"contact_face": "(10-10)", "contact_strains_percent": [-0.3, -2.2], "area_angstrom2": 106.4, "formula": "B100Ga50Hf60Sb50", "electron_barrier_eV": 0.38, "hole_barrier_eV": 0.15, "interface_energy_J_per_m2": 2.05, "k_mesh": [4, 2, 1], "largest_force_eV_per_angstrom": 0.037, "relaxation_settled": true, "thickest_mixed_layer_angstrom": 0.0, "contact_atoms": 160, "contact_atoms_over_3.6_angstrom_from_the_semiconductors": 120, "structure_from_the_learned_potential": {"lattice_angstrom": [[0.0, 6.132, 0.0], [-17.344, 0.0, 0.0], [-1.421, 1.531, 42.138]], "species": ["Hf", "Hf", "Hf", "Hf", "Hf", "Hf", "Hf", "Hf", "Hf", "Hf", "B", "B", "B", "B", "B", "B", "B", "B", "B", "B", "B", "B", "B", "B", "B", "B", "B", "B", "B", "B", "Hf", "Hf", "Hf", "Hf", "Hf", "Hf", "Hf", "Hf", "Hf", "Hf", "Ga", "Ga", "Ga", "Ga", "Ga", "Sb", "Sb", "Sb", "Sb", "Sb", "Sb", "Sb", "Sb", "Sb", "Ga", "Ga", "Ga", "Ga", "Ga", "Sb", "Sb", "Ga", "Ga", "Ga", "Sb", "Sb", "Sb", "Sb", "Sb", "Sb", "Ga", "Ga", "Ga", "Ga", "Sb", "Sb", "Sb", "Sb", "Ga", "Ga", "Ga", "Ga", "Sb", "Sb", "Sb", "Sb", "Ga", "Ga", "Ga", "Ga", "Sb", "Sb", "Sb", "Sb", "Ga", "Ga", "Ga", "Ga", "Sb", "Sb", "Sb", "Sb", "Ga", "Ga", "Ga", "Ga", "Sb", "Sb", "Sb", "Sb", "Ga", "Ga", "Ga", "Ga", "Sb", "Sb", "Sb", "Ga", "Ga", "Ga", "Ga", "Sb", "Ga", "Ga", "Ga", "Ga", "Sb", "Sb", "Sb", "Sb", "Sb", "Sb", "Sb", "Sb", "Sb", "Ga", "Ga", "Ga", "Ga", "Ga", "Hf", "Hf", "Hf", "Hf", "Hf", "Hf", "Hf", "Hf", "Hf", "Hf", "B", "B", "B", "B", "B", "B", "B", "B", "B", "B", "B", "B", "B", "B", "B", "B", "B", "B", "B", "B", "Hf", "Hf", "Hf", "Hf", "Hf", "Hf", "Hf", "Hf", "Hf", "Hf", "B", "B", "B", "B", "B", "B", "B", "B", "B", "B", "B", "B", "B", "B", "B", "B", "B", "B", "B", "B", "Hf", "Hf", "Hf", "Hf", "Hf", "Hf", "Hf", "Hf", "Hf", "Hf", "B", "B", "B", "B", "B", "B", "B", "B", "B", "B", "B", "B", "B", "B", "B", "B", "B", "B", "B", "B", "Hf", "Hf", "Hf", "Hf", "Hf", "Hf", "Hf", "Hf", "Hf", "Hf", "B", "B", "B", "B", "B", "B", "B", "B", "B", "B", "B", "B", "B", "B", "B", "B", "B", "B", "B", "B"], "cartesian_positions_angstrom": [[-16.795, 2.058, -16.981], [-13.324, 2.059, -16.978], [-9.854, 2.055, -16.98], [-2.923, 2.054, -16.985], [-2.924, 5.119, -16.979], [-6.389, 5.118, -16.98], [-6.389, 2.052, -16.983], [-9.853, 5.121, -16.971], [-16.796, 5.124, -16.965], [-13.324, 5.124, -16.961], [-1.193, 0.522, -16.067], [-1.196, 3.587, -16.064], [-8.123, 0.52, -16.061], [-8.121, 3.581, -16.058], [-4.653, 0.52, -16.064], [-11.579, 0.523, -16.056], [-4.655, 3.579, -16.062], [-15.062, 0.524, -16.046], [-11.577, 3.589, -16.054], [-15.062, 3.592, -16.042], [-1.193, 2.053, -15.231], [-15.06, 2.059, -15.222], [-11.578, 2.056, -15.224], [-8.122, 2.048, -15.221], [-1.193, 5.121, -15.209], [-4.651, 5.116, -15.218], [-8.117, 5.116, -15.21], [-4.65, 2.047, -15.221], [-11.576, 5.123, -15.194], [-15.06, 5.124, -15.155], [-6.389, 0.501, -14.256], [-2.914, 0.511, -14.239], [-13.312, 0.559, -14.232], [-13.3, 3.576, -14.232], [-6.385, 3.587, -14.243], [-2.929, 3.59, -14.23], [-16.817, 0.554, -14.231], [-16.833, 3.576, -14.234], [-9.854, 0.522, -14.217], [-9.842, 3.588, -14.21], [-15.068, 5.132, -12.696], [-11.646, 5.148, -12.431], [-4.659, 5.16, -12.39], [-1.163, 5.154, -12.413], [-8.096, 5.157, -12.388], [-4.708, 2.011, -12.2], [-15.079, 2.108, -12.219], [-11.488, 2.069, -12.164], [-7.988, 2.025, -12.181], [-1.319, 2.066, -12.169], [-12.938, 4.799, -9.835], [-0.04, 4.765, -9.818], [-4.355, 4.498, -9.762], [-8.659, 4.596, -9.756], [-15.147, 3.253, -9.755], [-6.567, 2.952, -9.731], [-10.908, 3.119, -9.676], [-2.061, 3.075, -9.676], [-4.331, 6.083, -7.621], [-15.168, 1.598, -7.631], [-10.831, 1.526, -7.573], [-13.012, 0.041, -7.574], [-17.324, 0.04, -7.575], [-8.678, -0.011, -7.589], [-2.175, 1.499, -7.57], [-6.499, 1.464, -7.566], [-13.008, 4.599, -5.42], [-8.672, 4.599, -5.42], [-4.336, 4.599, -5.42], [0.0, 4.599, -5.42], [-10.84, 3.066, -5.42], [-6.504, 3.066, -5.42], [-2.168, 3.066, -5.42], [-15.176, 3.066, -5.42], [-10.84, 1.533, -3.252], [-6.504, 1.533, -3.252], [-2.168, 1.533, -3.252], [-15.176, 1.533, -3.252], [-8.672, 0.0, -3.252], [-4.336, 0.0, -3.252], [0.0, 0.0, -3.252], [-13.008, 0.0, -3.252], [-8.672, 4.599, -1.084], [-4.336, 4.599, -1.084], [0.0, 4.599, -1.084], [-13.008, 4.599, -1.084], [-6.504, 3.066, -1.084], [-2.168, 3.066, -1.084], [-15.176, 3.066, -1.084], [-10.84, 3.066, -1.084], [-6.504, 1.533, 1.084], [-2.168, 1.533, 1.084], [-15.176, 1.533, 1.084], [-10.84, 1.533, 1.084], [-4.336, 0.0, 1.084], [0.0, 0.0, 1.084], [-13.008, 0.0, 1.084], [-8.672, 0.0, 1.084], [-4.336, 4.599, 3.252], [0.0, 4.599, 3.252], [-13.008, 4.599, 3.252], [-8.672, 4.599, 3.252], [-2.168, 3.066, 3.252], [-15.176, 3.066, 3.252], [-10.84, 3.066, 3.252], [-6.504, 3.066, 3.252], [-2.168, 1.533, 5.42], [-15.176, 1.533, 5.42], [-10.84, 1.533, 5.42], [-6.504, 1.533, 5.42], [0.0, 0.0, 5.42], [-13.008, 0.0, 5.42], [-8.672, 0.0, 5.42], [-4.336, 0.0, 5.42], [-4.342, 4.529, 7.564], [-0.016, 4.578, 7.571], [-8.668, 4.578, 7.57], [-10.857, 3.108, 7.574], [-15.171, 3.109, 7.575], [-6.514, 3.036, 7.603], [-2.169, 3.035, 7.605], [-13.013, 4.665, 7.633], [-8.756, 0.032, 9.672], [-17.269, 6.166, 9.674], [-4.35, 6.009, 9.738], [-13.016, 0.192, 9.755], [-6.493, 1.485, 9.761], [-2.197, 1.477, 9.76], [-15.242, 1.715, 9.828], [-10.787, 1.708, 9.822], [-9.418, 5.128, 12.161], [-16.605, 5.127, 12.161], [-5.962, 5.078, 12.188], [-2.699, 5.077, 12.188], [-13.012, 5.176, 12.217], [-2.614, 2.091, 12.386], [-6.05, 2.09, 12.387], [-16.436, 2.082, 12.416], [-9.592, 2.083, 12.404], [-13.009, 2.063, 12.712], [-7.797, 0.524, 14.225], [-7.812, 3.58, 14.236], [-0.887, 0.523, 14.229], [-14.769, 3.623, 14.242], [-14.784, 0.509, 14.243], [-11.244, 0.509, 14.242], [-11.261, 3.624, 14.241], [-0.874, 3.582, 14.24], [-4.339, 0.521, 14.252], [-4.34, 3.565, 14.267], [-13.013, 2.058, 15.17], [-9.531, 2.056, 15.217], [-16.495, 2.056, 15.219], [-6.072, 2.05, 15.23], [-2.604, 5.114, 15.236], [-6.077, 5.114, 15.233], [-2.608, 2.05, 15.233], [-13.014, 5.125, 15.235], [-9.532, 5.12, 15.239], [-16.494, 5.121, 15.241], [-13.013, 0.525, 16.056], [-13.013, 3.589, 16.059], [-6.072, 0.512, 16.073], [-2.606, 0.513, 16.076], [-9.529, 0.521, 16.072], [-6.075, 3.585, 16.076], [-9.532, 3.588, 16.075], [-2.604, 3.585, 16.079], [-16.495, 0.521, 16.075], [-16.492, 3.588, 16.077], [-11.278, 2.057, 16.974], [-14.75, 2.058, 16.975], [-7.806, 2.053, 16.985], [-0.876, 2.053, 16.988], [-4.341, 2.05, 16.992], [-4.341, 5.117, 16.994], [-7.806, 5.12, 16.992], [-0.876, 5.12, 16.995], [-11.278, 5.124, 16.99], [-14.749, 5.124, 16.991], [-16.482, 3.586, 17.927], [-13.013, 3.585, 17.917], [-9.542, 3.586, 17.924], [-6.074, 3.585, 17.929], [-2.604, 3.585, 17.931], [-16.483, 0.524, 17.927], [-13.013, 0.528, 17.917], [-9.541, 0.524, 17.924], [-6.074, 0.519, 17.928], [-2.605, 0.519, 17.93], [-16.481, 2.054, 18.816], [-13.013, 2.055, 18.81], [-9.543, 2.053, 18.813], [-6.074, 2.051, 18.816], [-2.604, 2.052, 18.818], [-16.481, 5.12, 18.817], [-13.013, 5.121, 18.809], [-9.543, 5.12, 18.814], [-6.074, 5.118, 18.818], [-2.604, 5.118, 18.82], [-14.747, 0.524, 19.716], [-11.28, 0.523, 19.713], [-7.811, 0.522, 19.718], [-4.341, 0.521, 19.719], [-0.871, 0.522, 19.721], [-14.747, 3.589, 19.716], [-11.28, 3.588, 19.713], [-7.811, 3.587, 19.718], [-4.341, 3.587, 19.72], [-0.871, 3.588, 19.722], [-16.479, 2.054, 20.63], [-13.013, 2.055, 20.625], [-9.545, 2.054, 20.625], [-6.075, 2.052, 20.627], [-2.604, 2.053, 20.629], [-16.479, 5.121, 20.629], [-13.013, 5.121, 20.624], [-9.545, 5.12, 20.624], [-6.075, 5.119, 20.627], [-2.604, 5.119, 20.629], [-16.479, 0.521, 21.527], [-13.012, 0.521, 21.523], [-9.545, 0.519, 21.522], [-6.075, 0.519, 21.524], [-2.604, 0.519, 21.526], [-16.479, 3.587, 21.529], [-13.012, 3.587, 21.524], [-9.545, 3.586, 21.522], [-6.075, 3.585, 21.524], [-2.604, 3.586, 21.526], [-14.746, 5.122, 22.433], [-11.28, 5.121, 22.427], [-7.812, 5.12, 22.428], [-4.341, 5.12, 22.428], [-0.87, 5.122, 22.433], [-14.746, 2.056, 22.433], [-11.28, 2.055, 22.427], [-7.812, 2.054, 22.427], [-4.341, 2.054, 22.428], [-0.87, 2.055, 22.433], [-16.479, 0.521, 23.342], [-13.011, 0.521, 23.339], [-9.545, 0.519, 23.335], [-6.076, 0.518, 23.334], [-2.605, 0.52, 23.337], [-16.479, 3.588, 23.343], [-13.011, 3.587, 23.338], [-9.545, 3.585, 23.334], [-6.076, 3.584, 23.332], [-2.605, 3.586, 23.336], [-16.479, 5.125, 24.234], [-13.008, 5.123, 24.228], [-9.544, 5.118, 24.224], [-6.075, 5.116, 24.222], [-2.606, 5.121, 24.224], [-16.479, 2.051, 24.234], [-13.009, 2.051, 24.228], [-9.544, 2.05, 24.223], [-6.074, 2.05, 24.221], [-2.605, 2.05, 24.224]]}, "structure_relaxed_in_r2scan": {"lattice_angstrom": [[0.0, 6.132, 0.0], [-17.344, 0.0, 0.0], [-1.419, 1.555, 42.267]], "species": ["Hf", "Hf", "Hf", "Hf", "Hf", "Hf", "Hf", "Hf", "Hf", "Hf", "B", "B", "B", "B", "B", "B", "B", "B", "B", "B", "B", "B", "B", "B", "B", "B", "B", "B", "B", "B", "Hf", "Hf", "Hf", "Hf", "Hf", "Hf", "Hf", "Hf", "Hf", "Hf", "Ga", "Ga", "Ga", "Ga", "Ga", "Sb", "Sb", "Sb", "Sb", "Sb", "Sb", "Sb", "Sb", "Sb", "Ga", "Ga", "Ga", "Ga", "Ga", "Sb", "Sb", "Ga", "Ga", "Ga", "Sb", "Sb", "Sb", "Sb", "Sb", "Sb", "Ga", "Ga", "Ga", "Ga", "Sb", "Sb", "Sb", "Sb", "Ga", "Ga", "Ga", "Ga", "Sb", "Sb", "Sb", "Sb", "Ga", "Ga", "Ga", "Ga", "Sb", "Sb", "Sb", "Sb", "Ga", "Ga", "Ga", "Ga", "Sb", "Sb", "Sb", "Sb", "Ga", "Ga", "Ga", "Ga", "Sb", "Sb", "Sb", "Sb", "Ga", "Ga", "Ga", "Ga", "Sb", "Sb", "Sb", "Ga", "Ga", "Ga", "Ga", "Sb", "Ga", "Ga", "Ga", "Ga", "Sb", "Sb", "Sb", "Sb", "Sb", "Sb", "Sb", "Sb", "Sb", "Ga", "Ga", "Ga", "Ga", "Ga", "Hf", "Hf", "Hf", "Hf", "Hf", "Hf", "Hf", "Hf", "Hf", "Hf", "B", "B", "B", "B", "B", "B", "B", "B", "B", "B", "B", "B", "B", "B", "B", "B", "B", "B", "B", "B", "Hf", "Hf", "Hf", "Hf", "Hf", "Hf", "Hf", "Hf", "Hf", "Hf", "B", "B", "B", "B", "B", "B", "B", "B", "B", "B", "B", "B", "B", "B", "B", "B", "B", "B", "B", "B", "Hf", "Hf", "Hf", "Hf", "Hf", "Hf", "Hf", "Hf", "Hf", "Hf", "B", "B", "B", "B", "B", "B", "B", "B", "B", "B", "B", "B", "B", "B", "B", "B", "B", "B", "B", "B", "Hf", "Hf", "Hf", "Hf", "Hf", "Hf", "Hf", "Hf", "Hf", "Hf", "B", "B", "B", "B", "B", "B", "B", "B", "B", "B", "B", "B", "B", "B", "B", "B", "B", "B", "B", "B"], "cartesian_positions_angstrom": [[-16.795, 2.022, -17.044], [-13.329, 2.022, -17.048], [-9.859, 2.02, -17.032], [-2.921, 2.018, -17.027], [-2.929, 5.085, -17.036], [-6.388, 5.083, -17.026], [-6.389, 2.016, -17.018], [-9.849, 5.086, -17.038], [-16.799, 5.088, -17.034], [-13.326, 5.089, -17.038], [-1.187, 0.484, -16.122], [-1.188, 3.554, -16.12], [-8.127, 0.483, -16.102], [-8.125, 3.549, -16.1], [-4.653, 0.482, -16.094], [-11.591, 0.487, -16.129], [-4.655, 3.549, -16.096], [-15.063, 0.49, -16.121], [-11.589, 3.557, -16.126], [-15.062, 3.558, -16.118], [-1.173, 2.018, -15.281], [-15.059, 2.024, -15.3], [-11.602, 2.021, -15.291], [-8.142, 2.014, -15.244], [-1.197, 5.086, -15.254], [-4.649, 5.082, -15.251], [-8.13, 5.082, -15.257], [-4.645, 2.014, -15.241], [-11.578, 5.09, -15.254], [-15.063, 5.093, -15.224], [-6.397, 0.471, -14.261], [-2.899, 0.477, -14.273], [-13.321, 0.52, -14.298], [-13.313, 3.535, -14.298], [-6.39, 3.552, -14.254], [-2.914, 3.55, -14.266], [-16.797, 0.516, -14.288], [-16.806, 3.537, -14.288], [-9.882, 0.483, -14.274], [-9.868, 3.552, -14.267], [-15.039, 5.094, -12.584], [-11.699, 5.126, -12.389], [-4.651, 5.129, -12.392], [-1.12, 5.127, -12.392], [-8.132, 5.144, -12.376], [-4.765, 1.971, -12.068], [-15.077, 2.072, -12.216], [-11.391, 2.059, -12.146], [-7.875, 2.022, -12.025], [-1.401, 2.062, -12.124], [-12.95, 4.808, -9.83], [-0.042, 4.775, -9.813], [-4.343, 4.616, -9.76], [-8.679, 4.67, -9.756], [-15.152, 3.241, -9.741], [-6.538, 3.08, -9.645], [-10.905, 3.139, -9.638], [-2.098, 3.12, -9.629], [-4.338, 6.129, -7.58], [-15.172, 1.6, -7.617], [-10.831, 1.531, -7.56], [-13.016, 0.048, -7.566], [-17.327, 0.048, -7.566], [-8.673, 0.017, -7.563], [-2.177, 1.512, -7.557], [-6.501, 1.497, -7.556], [-13.008, 4.599, -5.42], [-8.672, 4.599, -5.42], [-4.336, 4.599, -5.42], [0.0, 4.599, -5.42], [-10.84, 3.066, -5.42], [-6.504, 3.066, -5.42], [-2.168, 3.066, -5.42], [-15.176, 3.066, -5.42], [-10.84, 1.533, -3.252], [-6.504, 1.533, -3.252], [-2.168, 1.533, -3.252], [-15.176, 1.533, -3.252], [-8.672, 0.0, -3.252], [-4.336, 0.0, -3.252], [0.0, 0.0, -3.252], [-13.008, 0.0, -3.252], [-8.672, 4.599, -1.084], [-4.336, 4.599, -1.084], [0.0, 4.599, -1.084], [-13.008, 4.599, -1.084], [-6.504, 3.066, -1.084], [-2.168, 3.066, -1.084], [-15.176, 3.066, -1.084], [-10.84, 3.066, -1.084], [-6.504, 1.533, 1.084], [-2.168, 1.533, 1.084], [-15.176, 1.533, 1.084], [-10.84, 1.533, 1.084], [-4.336, 0.0, 1.084], [0.0, 0.0, 1.084], [-13.008, 0.0, 1.084], [-8.672, 0.0, 1.084], [-4.336, 4.599, 3.252], [0.0, 4.599, 3.252], [-13.008, 4.599, 3.252], [-8.672, 4.599, 3.252], [-2.168, 3.066, 3.252], [-15.176, 3.066, 3.252], [-10.84, 3.066, 3.252], [-6.504, 3.066, 3.252], [-2.168, 1.533, 5.42], [-15.176, 1.533, 5.42], [-10.84, 1.533, 5.42], [-6.504, 1.533, 5.42], [0.0, 0.0, 5.42], [-13.008, 0.0, 5.42], [-8.672, 0.0, 5.42], [-4.336, 0.0, 5.42], [-4.338, 4.564, 7.55], [-0.012, 4.588, 7.553], [-8.663, 4.586, 7.551], [-10.854, 3.12, 7.554], [-15.166, 3.12, 7.555], [-6.504, 3.077, 7.562], [-2.171, 3.078, 7.562], [-13.01, 4.668, 7.611], [-8.741, 0.069, 9.615], [-17.28, 6.203, 9.616], [-4.338, 6.14, 9.641], [-13.011, 0.185, 9.725], [-6.505, 1.579, 9.739], [-2.172, 1.58, 9.739], [-15.232, 1.732, 9.804], [-10.788, 1.729, 9.801], [-9.334, 5.142, 12.111], [-16.689, 5.143, 12.113], [-5.891, 5.076, 12.018], [-2.783, 5.074, 12.017], [-13.013, 5.152, 12.193], [-2.605, 2.085, 12.356], [-6.076, 2.083, 12.357], [-16.396, 2.074, 12.362], [-9.628, 2.074, 12.359], [-13.013, 2.044, 12.565], [-7.816, 0.504, 14.234], [-7.831, 3.564, 14.24], [-0.863, 0.503, 14.234], [-14.752, 3.602, 14.261], [-14.758, 0.486, 14.26], [-11.264, 0.487, 14.259], [-11.271, 3.602, 14.259], [-0.848, 3.563, 14.242], [-4.339, 0.502, 14.22], [-4.341, 3.554, 14.229], [-13.011, 2.045, 15.188], [-9.529, 2.04, 15.221], [-16.493, 2.039, 15.221], [-6.08, 2.035, 15.22], [-2.59, 5.099, 15.208], [-6.089, 5.098, 15.207], [-2.598, 2.035, 15.221], [-13.012, 5.108, 15.266], [-9.554, 5.103, 15.252], [-16.469, 5.102, 15.253], [-13.01, 0.51, 16.084], [-13.011, 3.574, 16.085], [-6.075, 0.502, 16.062], [-2.605, 0.502, 16.064], [-9.539, 0.508, 16.088], [-6.076, 3.567, 16.064], [-9.542, 3.57, 16.091], [-2.602, 3.567, 16.064], [-16.484, 0.507, 16.09], [-16.482, 3.57, 16.092], [-11.274, 2.041, 17.0], [-14.748, 2.042, 17.001], [-7.799, 2.038, 17.002], [-0.88, 2.038, 17.002], [-4.34, 2.036, 16.991], [-4.34, 5.101, 16.983], [-7.808, 5.104, 16.994], [-0.871, 5.104, 16.996], [-11.278, 5.107, 17.01], [-14.744, 5.107, 17.011], [-16.482, 3.569, 17.949], [-13.01, 3.567, 17.949], [-9.539, 3.569, 17.948], [-6.073, 3.572, 17.94], [-2.608, 3.572, 17.941], [-16.483, 0.51, 17.947], [-13.01, 0.516, 17.946], [-9.54, 0.51, 17.947], [-6.072, 0.504, 17.938], [-2.608, 0.504, 17.938], [-16.485, 2.04, 18.839], [-13.011, 2.041, 18.841], [-9.538, 2.04, 18.839], [-6.071, 2.039, 18.828], [-2.609, 2.039, 18.829], [-16.484, 5.106, 18.837], [-13.011, 5.108, 18.835], [-9.539, 5.106, 18.837], [-6.071, 5.104, 18.83], [-2.609, 5.105, 18.831], [-14.747, 0.509, 19.752], [-11.274, 0.509, 19.752], [-7.804, 0.506, 19.752], [-4.341, 0.505, 19.748], [-0.875, 0.507, 19.751], [-14.747, 3.573, 19.754], [-11.273, 3.573, 19.754], [-7.804, 3.573, 19.753], [-4.342, 3.574, 19.75], [-0.875, 3.574, 19.753], [-16.481, 2.041, 20.668], [-13.01, 2.041, 20.669], [-9.54, 2.041, 20.67], [-6.074, 2.04, 20.667], [-2.609, 2.04, 20.666], [-16.482, 5.108, 20.667], [-13.009, 5.108, 20.667], [-9.539, 5.107, 20.669], [-6.073, 5.106, 20.668], [-2.61, 5.107, 20.667], [-16.483, 0.509, 21.561], [-13.011, 0.509, 21.562], [-9.539, 0.508, 21.565], [-6.073, 0.507, 21.564], [-2.608, 0.508, 21.561], [-16.483, 3.575, 21.563], [-13.011, 3.575, 21.564], [-9.538, 3.574, 21.564], [-6.074, 3.573, 21.564], [-2.608, 3.574, 21.562], [-14.746, 5.109, 22.476], [-11.273, 5.108, 22.478], [-7.805, 5.106, 22.482], [-4.343, 5.107, 22.479], [-0.875, 5.109, 22.476], [-14.746, 2.041, 22.478], [-11.273, 2.042, 22.479], [-7.806, 2.042, 22.482], [-4.343, 2.041, 22.479], [-0.874, 2.041, 22.478], [-16.482, 0.51, 23.39], [-13.007, 0.509, 23.391], [-9.539, 0.507, 23.401], [-6.076, 0.507, 23.403], [-2.61, 0.508, 23.394], [-16.482, 3.576, 23.396], [-13.008, 3.576, 23.393], [-9.539, 3.574, 23.399], [-6.076, 3.573, 23.402], [-2.609, 3.575, 23.395], [-16.482, 5.117, 24.284], [-13.009, 5.113, 24.282], [-9.539, 5.105, 24.291], [-6.075, 5.105, 24.293], [-2.608, 5.11, 24.285], [-16.482, 2.037, 24.283], [-13.009, 2.039, 24.281], [-9.54, 2.041, 24.29], [-6.075, 2.041, 24.292], [-2.607, 2.038, 24.284]]}}], "notes_on_the_results": {"notes": ["the search could add or remove atoms at the chemical potentials given, as if from a reservoir, and the interface energy includes what that gained; had the two crystals been their only source, with pure elements left over, the same cells would give 3.26 J/m², or less if those elements reacted in turn", "the calculated gap is 0.2 to 0.4 eV narrower than the measured one"]}, "run_times": ["structure search with the learned potential PET-MAD, 4 runs (122 to 260 atoms): 954 to 1,431 s each on 16 vCPUs (AMD EPYC).", "r²SCAN relaxation in our DFT code (260 atoms): 378 s on 60 vCPUs (AMD EPYC).", "r²SCAN single point in our DFT code (260 atoms): 2,319 s on 60 vCPUs (Intel Xeon)."]}